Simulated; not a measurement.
{"series": "Exchange of hydroxide, oxide or water for C₃H₆O₃, to give M(IV) with 1 × L-lactate, at a net charge of −2", "what_changes": "the element M", "about": "These values are gathered from the members' own records, and the series may have further members that aren't given here. A pair of members is compared in the methods that have both. The methods disagree on it if two put it in opposite orders, each by more than any stated margin, and it's otherwise too close to tell if one is within that margin. Signs are counted likewise. A percentage is null where the mean size is within the margin. Agreement between methods doesn't show that they're right.", "quantities": [{"quantity": "log₁₀ K of exchange, with 12 outer waters", "methods_and_checks": ["Single points in def2-TZVPD and SMD water, with any CCSD(T) in a local approximation (DLPNO) and near its basis limit, on B3LYP-D4's structures and vibrations of the lowest forms that a learned potential proposed, at 25 °C. Any CCSD(T) has ωB97M-V's outer waters. All methods share their arrangements, which scatter by about 6 kJ/mol a solute, so small differences between members may be chance. We found too few measured constants of this sort to check it. As a rough guide, this is the check of our binding constants. Against 553 binding constants that were measured, or follow from measured constants, ωB97M-V's values with 12 outer waters were 2.5 powers of ten off on average (50% of their mean size), with a mean error of +1.8.", {"for": ["Ti"], "about": "The local approximation can err more for a metal's oxo ions than for other species. On seven such reactions it was within 0.04 eV of canonical CCSD(T) for four, and off by 1.0, 2.2 and 2.3 powers of ten for the rest, the last being for HMnO₄'s pKa with no outer waters, which it puts at −2.0 against the canonical −4.3 (about 50% off)."}], "members": [{"member": "Si", "note": "[SiO₂(OH)₂]²⁻ + C₃H₆O₃ ⇌ [SiO(C₃H₄O₃)(OH)₂]²⁻ + H₂O.", "ωB97M-V": 7.0, "PBE0-D3(BJ)": 6.1, "r²SCAN-D4": 4.2, "CCSD(T)": 7.1}, {"member": "Ti", "note": "[TiO(OH)₄]²⁻ + C₃H₆O₃ ⇌ [TiO(C₃H₄O₃)(OH)₂]²⁻ + 2 H₂O.", "ωB97M-V": 11.1, "PBE0-D3(BJ)": 12.0, "r²SCAN-D4": 10.2, "CCSD(T)": 11.9}, {"member": "Ge", "note": "[Ge(OH)₆]²⁻ + C₃H₆O₃ ⇌ [Ge(C₃H₄O₃)(OH)₄]²⁻ + 2 H₂O.", "ωB97M-V": 12.0, "PBE0-D3(BJ)": 12.7, "r²SCAN-D4": 10.2, "CCSD(T)": 12.8}, {"member": "Hf", "note": "[Hf(OH)₆]²⁻ + C₃H₆O₃ ⇌ [Hf(C₃H₄O₃)(OH)₄]²⁻ + 2 H₂O. Its record lists a doubt.", "ωB97M-V": 10.9, "PBE0-D3(BJ)": 11.7, "r²SCAN-D4": 10.0, "CCSD(T)": 11.5}], "agreement": {"margin": 0.5, "all methods": {"on_each_member's_sign": {"agree": 4, "disagree": 0}, "on_each_pair's_order": {"agree": 3, "disagree": 0, "too_close_to_tell": 3}}, "PBE0-D3(BJ) against ωB97M-V": {"on_each_member's_sign": {"agree": 4, "disagree": 0}, "on_each_pair's_order": {"agree": 5, "disagree": 0, "too_close_to_tell": 1}, "mean_difference": 0.375, "mean_absolute_difference_as_percent_of_the_mean_size": 8.0, "mean_absolute_difference_in_changes_between_members_as_percent_of_their_mean_size": 36.2}, "r²SCAN-D4 against ωB97M-V": {"on_each_member's_sign": {"agree": 4, "disagree": 0}, "on_each_pair's_order": {"agree": 3, "disagree": 0, "too_close_to_tell": 3}, "mean_difference": -1.6, "mean_absolute_difference_as_percent_of_the_mean_size": 15.6, "mean_absolute_difference_in_changes_between_members_as_percent_of_their_mean_size": 43.4}, "CCSD(T) against ωB97M-V": {"on_each_member's_sign": {"agree": 4, "disagree": 0}, "on_each_pair's_order": {"agree": 5, "disagree": 0, "too_close_to_tell": 1}, "mean_difference": 0.575, "mean_absolute_difference_as_percent_of_the_mean_size": 5.6, "mean_absolute_difference_in_changes_between_members_as_percent_of_their_mean_size": 15.1}}}, {"quantity": "log₁₀ K of exchange, with no outer waters", "methods_and_checks": ["Single points in def2-TZVPD and SMD water, with any CCSD(T) in a local approximation (DLPNO) and near its basis limit, on B3LYP-D4's structures and vibrations of the lowest forms that a learned potential proposed, at 25 °C. Each species' form was chosen by ωB97M-V, allowing for outer waters, and so needn't be its lowest without them, or in another method. We found too few measured constants of this sort to check it. As a rough guide, this is the check of our binding constants. Against 553 binding constants that were measured, or follow from measured constants, ωB97M-V's values with no outer waters were 9.3 powers of ten off on average (185% of their mean size), with a mean error of +9.3.", {"for": ["Ti"], "about": "The local approximation can err more for a metal's oxo ions than for other species. On seven such reactions it was within 0.04 eV of canonical CCSD(T) for four, and off by 1.0, 2.2 and 2.3 powers of ten for the rest, the last being for HMnO₄'s pKa with no outer waters, which it puts at −2.0 against the canonical −4.3 (about 50% off)."}], "members": [{"member": "Si", "note": "[SiO₂(OH)₂]²⁻ + C₃H₆O₃ ⇌ [SiO(C₃H₄O₃)(OH)₂]²⁻ + H₂O.", "ωB97M-V": 14.3, "PBE0-D3(BJ)": 14.8, "r²SCAN-D4": 14.9, "LC-ωPBE-D3(BJ)": 14.6, "CCSD(T)": 14.4}, {"member": "Ti", "note": "[TiO(OH)₄]²⁻ + C₃H₆O₃ ⇌ [TiO(C₃H₄O₃)(OH)₂]²⁻ + 2 H₂O.", "ωB97M-V": 15.3, "PBE0-D3(BJ)": 16.0, "r²SCAN-D4": 15.6, "LC-ωPBE-D3(BJ)": 16.3, "CCSD(T)": 16.1}, {"member": "Ge", "note": "[Ge(OH)₆]²⁻ + C₃H₆O₃ ⇌ [Ge(C₃H₄O₃)(OH)₄]²⁻ + 2 H₂O.", "ωB97M-V": 14.7, "PBE0-D3(BJ)": 14.8, "r²SCAN-D4": 14.3, "LC-ωPBE-D3(BJ)": 15.4, "CCSD(T)": 15.5}, {"member": "Hf", "note": "[Hf(OH)₆]²⁻ + C₃H₆O₃ ⇌ [Hf(C₃H₄O₃)(OH)₄]²⁻ + 2 H₂O. Its record lists a doubt.", "ωB97M-V": 14.3, "PBE0-D3(BJ)": 14.9, "r²SCAN-D4": 14.5, "LC-ωPBE-D3(BJ)": 14.9, "CCSD(T)": 14.9}], "agreement": {"margin": 0.5, "all methods": {"on_each_member's_sign": {"agree": 4, "disagree": 0}, "on_each_pair's_order": {"agree": 3, "disagree": 1, "too_close_to_tell": 2}}, "PBE0-D3(BJ) against ωB97M-V": {"on_each_member's_sign": {"agree": 4, "disagree": 0}, "on_each_pair's_order": {"agree": 3, "disagree": 0, "too_close_to_tell": 3}, "mean_difference": 0.475, "mean_absolute_difference_as_percent_of_the_mean_size": 3.2, "mean_absolute_difference_in_changes_between_members_as_percent_of_their_mean_size": 55.9}, "r²SCAN-D4 against ωB97M-V": {"on_each_member's_sign": {"agree": 4, "disagree": 0}, "on_each_pair's_order": {"agree": 3, "disagree": 0, "too_close_to_tell": 3}, "mean_difference": 0.175, "mean_absolute_difference_as_percent_of_the_mean_size": 2.6, "mean_absolute_difference_in_changes_between_members_as_percent_of_their_mean_size": 91.2}, "LC-ωPBE-D3(BJ) against ωB97M-V": {"on_each_member's_sign": {"agree": 4, "disagree": 0}, "on_each_pair's_order": {"agree": 3, "disagree": 0, "too_close_to_tell": 3}, "mean_difference": 0.65, "mean_absolute_difference_as_percent_of_the_mean_size": 4.4, "mean_absolute_difference_in_changes_between_members_as_percent_of_their_mean_size": 64.7}, "CCSD(T) against ωB97M-V": {"on_each_member's_sign": {"agree": 4, "disagree": 0}, "on_each_pair's_order": {"agree": 3, "disagree": 0, "too_close_to_tell": 3}, "mean_difference": 0.575, "mean_absolute_difference_as_percent_of_the_mean_size": 3.9, "mean_absolute_difference_in_changes_between_members_as_percent_of_their_mean_size": 67.6}}}, {"quantity": "the product's shortest bond from the centre to that ligand, in Å", "methods_and_checks": ["B3LYP-D4 in C-PCM water, with no outer waters. Each species' form was chosen by ωB97M-V, allowing for outer waters, and so needn't be its lowest without them, or in another method."], "members": [{"member": "Si", "note": "In [SiO(C₃H₄O₃)(OH)₂]²⁻.", "B3LYP-D4": 1.676}, {"member": "Ti", "note": "In [TiO(C₃H₄O₃)(OH)₂]²⁻.", "B3LYP-D4": 1.947}, {"member": "Ge", "note": "In [Ge(C₃H₄O₃)(OH)₄]²⁻.", "B3LYP-D4": 1.9}, {"member": "Hf", "note": "In [Hf(C₃H₄O₃)(OH)₄]²⁻.", "B3LYP-D4": 2.079}]}]}